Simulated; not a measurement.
{"formula": "CsLiHfS3", "space_group": "Cmcm", "property": "spin–orbit splittings at the band edges", "method": {"name": "r²SCAN with spin–orbit coupling", "program": "dft", "known_error": "In our tests on 11 semiconductors with no atom heavier than tellurium, r²SCAN's split-off energies were typically 5% under the measured ones (in Carrier and Wei, arXiv:cond-mat/0403409), while its gaps are usually too narrow, and its spin splittings have had only one test against measurement (Sakano et al., arXiv:1205.3005)."}, "notes": ["The bands, and so the gap, were made self-consistent with spin–orbit coupling, with no atom moved.", "The crystal has an inversion, which with time reversal keeps every level twofold, so no band's spins are split.", "Coordinates of k are in the reciprocal axes of the conventional cell.", "The remaining notes are on the crystal's structure and ground state.", "The gap in r²SCAN is typically 20 to 30% too narrow, by our tests."], "structure": {"cell": {"a": 3.809, "b": 15.281, "c": 10.012}, "sites": [["Cs", "4c", 0, 0.2626, 0.25], ["Li", "4c", 0, 0.5424, 0.25], ["Hf", "4a", 0, 0, 0], ["S", "4c", 0, 0.9558, 0.25], ["S", "8f", 0, 0.3899, 0.542]], "relaxed_in": "r²SCAN", "starting_structure": "a calculated one, made by putting other elements into a structure from the Materials Project or the Crystallography Open Database and relaxing it with the learned potential PET-OMat"}, "values": {"r²SCAN_gap_without_the_coupling_eV": 1.94, "r²SCAN_gap_with_the_coupling_eV": 1.91, "valence_top_at": "Γ", "conduction_bottom_at": "near k = (0.5, 0.17, 0)", "valence_spin_splitting_meV": 0, "valence_spin_splitting_coefficient_α_eV_Å": 0, "conduction_spin_splitting_meV": 0, "conduction_spin_splitting_coefficient_α_eV_Å": 0}, "ground_state": {"method": "r²SCAN", "program": "dft", "energy_above_hull_meV_per_atom": 14, "magnetic_order": "none"}, "notes_on_the_results": {"notes": ["Without the coupling, neither edge is a threefold level that lies clear of the other bands, so no split-off energy is given."]}, "run_times": {"this_property": ["r²SCAN+SOC single point with band energies (12 atoms, 48 k-points, with a search for the band edges over many further k-points): 10 s on 16 vCPUs (AMD EPYC)."]}}